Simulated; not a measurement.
{"formula": "KLiYF5", "space_group": "P2_1/c", "property": "refractive index and optical absorption", "method": {"name": "r²SCAN by independent particles, moved to HSE06's gap, without excitons, local fields, phonons or spin–orbit coupling", "program": "dft", "known_error": "In our tests on 54 crystals with direct gaps over 1.2 eV, it missed the refractive index measured below the gap by 3% on average, while Abbe numbers were about a quarter too high, and absorption near the edge was often only half the measured."}, "notes": ["The onsets rest on HSE06's gap, which is too narrow in such halides, and leave out excitons, which lower a real edge and so take back part of that error. In our tests on five, that gap lay from 1.5 eV under the measured edge of absorption to 0.3 above it.", "The remaining notes are on the crystal's structure and ground state.", "The gap of a halide in r²SCAN is typically 25 to 35% too narrow, by our tests."], "values": {"refractive_index_at_long_wavelengths": 1.45, "electronic_permittivity": 2.11, "refractive_index_at_589_nm": 1.46, "birefringence_at_long_wavelengths": 0.003, "birefringence_at_589_nm": 0.003, "abbe_number": 100, "onset_of_direct_absorption_at_1_per_μm_eV": 9.63, "onset_above_band_gap_eV": 0.06, "onset_of_direct_absorption_at_10_per_μm_eV": 10.41, "direct_absorption_at_589_nm_per_μm": 0, "efficiency_of_an_ideal_solar_cell_0.5_μm_thick_by_direct_absorption_percent": 0.0}, "structure": {"cell": {"a": 6.447, "b": 11.697, "c": 6.269, "beta": 113.58}, "sites": [["K", "4e", 0.0551, 0.1508, 0.0408], ["Li", "4e", 0.4394, 0.745, 0.5391], ["Y", "4e", 0.3176, 0.5026, 0.18], ["F", "4e", 0.044, 0.5095, 0.8249], ["F", "4e", 0.276, 0.6966, 0.2218], ["F", "4e", 0.2908, 0.175, 0.7834], ["F", "4e", 0.3345, 0.5331, 0.549], ["F", "4e", 0.4619, 0.1058, 0.4627]], "relaxed_in": "r²SCAN", "starting_structure": "a measured one from the Crystallography Open Database"}, "ground_state": {"method": "r²SCAN", "program": "dft", "energy_above_hull_meV_per_atom": 0, "magnetic_order": "none"}, "notes_on_the_results": {"notes": ["Every transition is moved up by 1.37 eV, which makes the least direct gap 9.58 eV, as in HSE06. That is also its band gap, to within 0.02 eV.", "The transition across r²SCAN's least direct gap, at Γ, is allowed: its Kane energy 2|p|²/m is 1.84 eV, as a mean over polarisations. That is summed over the 2 transitions within about 0.03 eV of the lowest. Another strong transition lies only 0.10 eV higher, and isn't counted.", "Some polarisation reaches 1 per μm at 9.58 eV, and at 9.70 eV all of them do, a spread of 0.12 eV. The first polarisation lies at 33° from c and the last at 56° from a, 90° apart.", "Up to 17 eV, the mean ε₂, smoothed, has a peak of 3.1 at 12.9 eV."]}, "run_times": {"this_property": ["HSE06 single point with band energies (32 atoms, 12 k-points, bands at 8 k-points): 40 s on 16 vCPUs (AMD EPYC).", "r²SCAN single point with independent-particle optics, 2 runs (32 atoms, 40 k-points): 20 s (1 k-point for the optics, 96 empty bands) and 8.0 min (134 empty bands) on 16 vCPUs (AMD EPYC).", "Together these used 2.4 vCPU-hours."]}}